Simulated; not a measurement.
{"material": "amorphous Si₄₁Y₃₃Al₂₆ oxide", "family": "silicate glasses and oxynitrides", "design": {"base": "Si", "second": "Al", "second_percent": 26, "third": "Y", "third_percent": 33, "fourth": null, "fourth_percent": 0, "nitrogen": 0}, "nominal_atomic_percent": {"Al": 9.61, "O": 63.03, "Si": 15.16, "Y": 12.2}, "method": "One cell of this glass, which learned potentials quenched from the melt and DFT then relaxed. One cell's values scatter about the glass's. Springs kept the hot anions from pairing. So fast a quench leaves more disorder than a real glass has, and the composition may really crystallise or unmix. VASP then calculated the cells in r²SCAN+rVV10 at one k-point, without spin. A cell counts as relaxed if no force is over 0.15 eV/Å. A learned potential proposes how the ions follow a strain or a field, and directions in which it slides are pinned. That can leave one cell's modulus a fifth too high. The moduli are Voigt's averages, an upper bound. Neighbours are counted within 1.32 times the cation's usual distance to its three nearest anions, and their means are over the cations. The mean bond length averages each kind of bond's median. The formation energy is from the elements' crystals and molecules, whose runs had their own cutoff and k-meshes, with no correction. The electrons' responses are plain r²SCAN's. The spectrum is of independent electrons on a finer mesh, with the empty bands raised by HSE06's shift. Tauc's line is fitted where α is 30,000 to 200,000 per cm, and no gap is given where it ends well below the cells' lowest transitions. The index is at 633 nm, from ε∞ in a finite field, with that spectrum's dispersion.", "check_against_measurements": {"summary": "Against measurements on dense films and bulk glasses of oxides and oxynitrides, this method's mean error, and its root-mean-square error in a change, were: density 1% low and 5% (45 cases); Young's modulus 18% low and 21% (29 cases); index 1% high and 3% (34 cases); dielectric constant κ 3% low and 37% (76 cases); Tauc gap 13% low and 23% (31 cases, and 1 with no value). Over amorphous materials of all sorts, they were 1% high and 2% for 50 bond lengths, and 1% high and 13% for 53 coordination numbers. No formation energy or thermal conductivity was compared.", "properties": {"density": {"bar": "met", "least_change_taken_as_resolved": "12%"}, "Young's modulus": {"bar": "missed, with an error in a change of 21% (23% among films), against a bar of 11% and 64% for predicting no change", "least_change_taken_as_resolved": "26%"}, "refractive index": {"bar": "missed, with an error in a change of 4.1% among films, against a bar of 3.5% and 19% for predicting no change", "least_change_taken_as_resolved": "7%"}, "dielectric constant κ": {"bar": "missed, with an error in a change of 37% (45% among films), against a bar of 15% and 90% for predicting no change", "least_change_taken_as_resolved": "57%"}, "Tauc gap": {"bar": "missed, with an error in a change of 23%, against a bar of 9% and 39% for predicting no change", "least_change_taken_as_resolved": "26%"}, "mean bond length": {"bar": "missed, with an error in a change of 2.7% among films, against a bar of 2% and 22% for predicting no change", "least_change_taken_as_resolved": "4%"}, "mean coordination number": {"bar": "missed, with an error in a change of 13% (15% among films), against a bar of 10% and 69% for predicting no change", "least_change_taken_as_resolved": "17%"}}}, "atoms_in_the_cell": {"Al": 10, "O": 63, "Si": 15, "Y": 12}, "density_g_per_cm3": 3.603, "youngs_modulus_gpa": 80.638, "mean_coordination": 4.973, "mean_bond_length_angstrom": 1.981, "formation_energy_ev_per_atom": -3.316, "bulk_modulus_gpa": 84.462, "shear_modulus_gpa": 30.069, "failures": [], "structure_from_the_learned_potential": {"cubic_cell_side_angstrom": 10.875, "positions_angstrom": {"Al": [[10.665, 3.964, 0.353], [7.852, 3.403, 1.045], [10.107, 1.122, 0.393], [0.318, 2.882, 8.6], [6.662, 5.815, 7.051], [3.853, 7.899, 3.468], [10.407, 6.078, 9.052], [6.819, 7.528, 4.858], [6.222, 1.824, 4.254], [2.507, 3.585, 1.597]], "O": [[3.231, 1.788, 6.453], [2.106, 8.078, 3.091], [6.569, 2.151, 0.339], [5.296, 5.851, 6.029], [5.596, 4.945, 1.993], [0.084, 2.281, 4.018], [0.954, 7.065, 9.438], [10.706, 8.927, 3.375], [9.27, 4.653, 1.083], [6.78, 7.302, 10.83], [8.424, 8.747, 8.536], [1.68, 0.13, 3.881], [0.172, 8.745, 0.569], [0.834, 4.036, 1.717], [4.205, 3.918, 7.998], [7.131, 7.552, 6.67], [8.818, 7.539, 2.054], [4.539, 7.348, 1.946], [6.99, 5.966, 3.982], [8.928, 6.427, 9.857], [1.749, 3.622, 7.85], [4.452, 1.444, 9.333], [2.838, 10.499, 8.027], [0.302, 6.344, 3.756], [8.471, 8.231, 4.545], [0.74, 9.6, 9.075], [3.616, 9.789, 5.723], [6.476, 5.695, 8.736], [3.326, 6.683, 4.647], [7.817, 1.699, 5.013], [3.099, 3.037, 0.061], [6.552, 1.109, 2.656], [5.577, 3.458, 4.273], [7.179, 4.487, 10.663], [0.859, 8.321, 5.619], [7.078, 10.174, 6.803], [3.065, 6.436, 7.394], [0.757, 1.171, 8.155], [3.096, 5.085, 2.214], [5.486, 8.546, 4.414], [6.617, 1.827, 7.798], [9.326, 10.812, 10.371], [4.35, 0.869, 1.032], [0.349, 4.65, 9.659], [10.109, 10.557, 6.243], [6.372, 10.184, 0.538], [9.823, 3.22, 7.47], [10.09, 5.958, 7.327], [5.628, 9.008, 8.62], [8.641, 10.109, 2.462], [4.125, 5.914, 10.731], [2.164, 0.588, 10.45], [2.439, 2.483, 2.957], [10.059, 4.53, 5.066], [10.743, 2.433, 10.3], [5.321, 0.51, 4.938], [0.447, 0.84, 1.794], [2.672, 8.711, 10.794], [9.023, 2.098, 1.35], [7.674, 3.796, 2.822], [2.962, 4.39, 5.711], [7.881, 4.728, 6.539], [3.945, 9.745, 3.036]], "Si": [[3.688, 5.933, 6.012], [6.329, 4.554, 3.389], [9.48, 4.589, 6.571], [4.329, 5.812, 1.458], [1.637, 0.082, 8.961], [3.099, 3.278, 6.983], [7.372, 5.998, 10.079], [3.543, 1.488, 10.633], [1.16, 8.481, 10.199], [1.179, 1.471, 3.165], [6.042, 0.8, 1.132], [0.854, 7.827, 4.077], [4.61, 10.018, 4.491], [9.116, 8.731, 3.086], [6.998, 8.898, 7.781]], "Y": [[1.609, 10.676, 6.07], [1.786, 9.797, 1.852], [4.867, 0.312, 7.361], [8.479, 1.118, 6.973], [1.242, 4.358, 4.122], [5.916, 3.185, 9.22], [9.693, 8.543, 6.558], [2.677, 5.342, 9.136], [4.98, 8.508, 10.735], [8.988, 1.233, 3.294], [8.612, 8.954, 0.068], [9.154, 5.585, 3.025]]}}, "structure_relaxed_by_dft": {"cubic_cell_side_angstrom": 10.843, "positions_angstrom": {"Al": [[10.622, 3.948, 0.353], [7.809, 3.387, 1.047], [10.079, 1.114, 0.408], [0.314, 2.874, 8.581], [6.631, 5.792, 7.025], [3.847, 7.877, 3.448], [10.375, 6.05, 9.016], [6.808, 7.505, 4.844], [6.199, 1.83, 4.266], [2.484, 3.584, 1.585]], "O": [[3.213, 1.763, 6.418], [2.109, 8.079, 3.071], [6.528, 2.146, 0.352], [5.275, 5.85, 5.994], [5.579, 4.916, 1.998], [0.109, 2.279, 4.033], [0.954, 7.024, 9.411], [10.68, 8.922, 3.371], [9.221, 4.641, 1.063], [6.763, 7.287, 10.804], [8.403, 8.72, 8.52], [1.698, 0.124, 3.865], [0.184, 8.715, 0.575], [0.809, 4.025, 1.731], [4.204, 3.899, 7.959], [7.114, 7.525, 6.653], [8.795, 7.534, 2.048], [4.539, 7.323, 1.931], [6.986, 5.955, 3.971], [8.9, 6.401, 9.818], [1.747, 3.595, 7.828], [4.423, 1.427, 9.301], [2.823, 10.458, 8.007], [0.31, 6.34, 3.737], [8.453, 8.212, 4.542], [0.722, 9.544, 9.028], [3.61, 9.734, 5.695], [6.444, 5.691, 8.707], [3.299, 6.648, 4.606], [7.795, 1.712, 5.017], [3.069, 3.035, 0.046], [6.506, 1.112, 2.669], [5.547, 3.459, 4.291], [7.141, 4.467, 10.629], [0.867, 8.297, 5.612], [7.061, 10.136, 6.772], [3.033, 6.421, 7.359], [0.73, 1.164, 8.128], [3.072, 5.088, 2.19], [5.473, 8.514, 4.392], [6.597, 1.811, 7.782], [9.312, 10.775, 10.335], [4.31, 0.854, 1.03], [0.341, 4.621, 9.622], [10.075, 10.529, 6.201], [6.358, 10.16, 0.546], [9.786, 3.217, 7.454], [10.063, 5.942, 7.291], [5.61, 8.982, 8.599], [8.618, 10.111, 2.469], [4.136, 5.876, 10.68], [2.132, 0.571, 10.424], [2.457, 2.474, 2.934], [10.03, 4.514, 5.036], [10.713, 2.416, 10.276], [5.313, 0.51, 4.946], [0.451, 0.847, 1.796], [2.676, 8.683, 10.744], [8.985, 2.086, 1.351], [7.653, 3.77, 2.832], [2.958, 4.37, 5.687], [7.847, 4.711, 6.505], [3.958, 9.729, 3.007]], "Si": [[3.668, 5.918, 5.982], [6.314, 4.542, 3.4], [9.447, 4.576, 6.541], [4.325, 5.79, 1.443], [1.607, 0.069, 8.928], [3.092, 3.252, 6.954], [7.342, 5.98, 10.047], [3.509, 1.48, 10.597], [1.16, 8.44, 10.164], [1.195, 1.472, 3.164], [6.005, 0.797, 1.148], [0.863, 7.821, 4.064], [4.611, 9.992, 4.471], [9.09, 8.727, 3.088], [6.979, 8.864, 7.757]], "Y": [[1.606, 10.62, 6.042], [1.812, 9.793, 1.827], [4.853, 0.293, 7.339], [8.465, 1.117, 6.968], [1.26, 4.377, 4.115], [5.891, 3.168, 9.194], [9.673, 8.52, 6.555], [2.675, 5.324, 9.107], [4.972, 8.503, 10.716], [8.977, 1.257, 3.317], [8.586, 8.926, 0.077], [9.143, 5.573, 2.995]]}}, "run_times": ["melt and quench on the learned potential PET-MAD-S 1.6 (with VASP's single points, to correct its pressure), 6 runs (100 to 103 atoms): 7,217 to 8,340 s each on 4 vCPUs (AMD EPYC).", "r²SCAN+rVV10 relaxation in VASP, 6 runs (100 to 103 atoms): 259 to 650 s each on 16 vCPUs (AMD EPYC, Intel Xeon).", "r²SCAN response to a field in VASP, 4 runs (100 to 103 atoms): 916 to 1,580 s each on 16 vCPUs (AMD EPYC, Intel Xeon).", "r²SCAN+rVV10 force constants in VASP, 4 runs (100 to 103 atoms): 568 to 1,037 s each on 16 vCPUs (AMD EPYC).", "r²SCAN+rVV10 elastic constants in VASP, 6 runs (100 to 103 atoms): 565 to 1,506 s each on 16 vCPUs (AMD EPYC, Intel Xeon).", "HSE06 levels in VASP, 4 runs (100 to 103 atoms): 192 to 232 s each on 16 vCPUs (AMD EPYC, Intel Xeon).", "r²SCAN optical spectrum in VASP, 4 runs (100 to 103 atoms): 466 to 708 s each on 16 vCPUs (AMD EPYC, Intel Xeon)."]}